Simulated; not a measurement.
{"material": "amorphous Ta₀.₈Zr₀.₂O₂.₄ on InAs", "family": "amorphous insulators on silicon, germanium and other cubic channels", "design": {"channel": "InAs", "host": "Ta", "guest": "Zr", "share": 0.2, "nitrogen": 0}, "what": "one periodic stack of amorphous Ta₀.₈Zr₀.₂O₂.₄ and InAs(001), with two interfaces", "formula": "In48Ta36Zr9As40O120", "method": "A stack is periodic, with two abrupt interfaces on InAs(001), and has no native oxide, interlayer, hydrogen or fixed charge. Both of the channel's faces end in In. The insulator has just enough extra anions to take the electrons of the faces' cut bonds. The insulator was melted and quenched between the faces by the learned potential PET-MAD, with every mass set to 25 u, under restraints that keep the channel whole, its back bonds free of anions, the anions apart and the film unpolarised. Then r²SCAN relaxed it for up to about eight steps at one k-point, with the channel's inner planes held, and lined up the two sides by the potentials at their atoms. The insulator's edges are medians over 6 cells of the glass alone, which PET-MAD quenched and r²SCAN relaxed. They are from PBE0 with 1/ε∞ of exact exchange, in one snapshot of PET-MAD's zero-point and 300 K vibrations. The channel's edges are HSE06's at r²SCAN's lattice, with the valence edge raised as spin–orbit coupling raises r²SCAN's. The code is our DFT code, but for the channel's lattice and spin–orbit shift and the glass's ε∞, which are VASP's.", "check_against_measurements": {"summary": "This method failed its check, against internal photoemission from one group on 12 channels and photoemission from seven groups on silicon. Between channels, a change in the insulator's conduction edge over the channel's valence edge was 0.68 eV off (root mean square), where 0.5 was allowed and predicting no change gives 0.70. A change of insulator was 0.69 eV off for electrons, against 0.64, and 0.87 for holes, against 0.92. Without silica, both were about twice as far off as predicting no change. Against internal photoemission, the conduction edges of insulators other than silica lay 0.5 eV too low on silicon, on average, and 0.5 eV too high on germanium. Barriers for holes were 0.7 eV too high on average, and Al₂O₃'s and HfO₂'s on silicon 0.9 to 2.3 eV too high. Nine of the alloy channels weren't compared, SiGe among them. The channel's gap, which the barrier for electrons subtracts, is unchecked, as are the density, the permittivity and the bonds.", "properties": {}}, "caveats": ["The potential feels no long-range field, and it sets where the ions near the interface end up, and so the interface's dipole. Melting eight pairs again in r²SCAN moved their mean barriers by up to 0.7 eV, and the standard errors leave that out.", "A stack has a gap if r²SCAN gives it over 0.3 eV at its one k-point. The others are averaged in, and the mean is unsound if they are the majority.", "By our own rule, a cell is partly crystallised if its cations' strongest Bragg peak is over half a perfect crystal's. Glassy ones have 0.15 to 0.4 of it, and some lie between.", "The hybrid's gaps of these glasses can miss those of real films by about 2 eV either way. Silica's is 9.9 eV against a measured 8.9 (Afanas'ev and Stesmans, 2000)."], "this_stack": {"electron_barrier_ev": 2.746, "hole_barrier_ev": 2.581, "r2scan_gap_at_one_k_point_ev": 1.151}, "mean_of_all_stacks": {"electron_barrier_ev": 2.699, "hole_barrier_ev": 2.628, "percent_with_a_gap": 100.0}, "partly_crystallised": false, "strongest_bragg_peak_of_the_cations": 0.216, "mean_atom_of_the_channel_faces": {"bonds_to_insulator_anions": 2.5, "bonds_to_insulator_cations": 0.188, "bonds_along_the_face": 0.0, "share_with_under_four_bonds": 0.0}, "largest_force_left_ev_angstrom": 0.307, "quench_ps": 13.8, "structure_from_learned_potential": {"lattice_angstrom": [[12.219, 0.0, 0.0], [0.0, 12.219, 0.0], [0.0, 0.0, 34.635]], "sites_fractional": [["In", 0.0105, 0.9839, 0.4429], ["In", 0.2132, 0.2362, 0.4382], ["In", 0.0208, 0.5329, 0.4293], ["In", 0.2805, 0.7747, 0.4319], ["In", 0.4617, 0.9962, 0.4441], ["In", 0.7748, 0.2498, 0.4424], ["In", 0.4797, 0.5021, 0.4461], ["In", 0.7591, 0.8049, 0.4449], ["As", 0.1215, 0.3792, 0.3917], ["As", 0.3701, 0.1404, 0.3987], ["As", 0.1263, 0.8756, 0.3925], ["As", 0.3899, 0.6275, 0.3928], ["As", 0.6268, 0.3769, 0.4045], ["As", 0.8794, 0.1141, 0.3968], ["As", 0.6172, 0.8956, 0.3974], ["As", 0.8603, 0.6452, 0.4009], ["In", 0.9938, 0.2445, 0.3521], ["In", 0.2525, 0.006, 0.3523], ["In", 0.9964, 0.7496, 0.3523], ["In", 0.2554, 0.5043, 0.3516], ["In", 0.5078, 0.2584, 0.3544], ["In", 0.7505, 0.0035, 0.3519], ["In", 0.5127, 0.7589, 0.3516], ["In", 0.7464, 0.5016, 0.3556], ["As", 0.125, 0.125, 0.3087], ["As", 0.375, 0.375, 0.3087], ["As", 0.125, 0.625, 0.3087], ["As", 0.375, 0.875, 0.3087], ["As", 0.625, 0.125, 0.3087], ["As", 0.875, 0.375, 0.3087], ["As", 0.625, 0.625, 0.3087], ["As", 0.875, 0.875, 0.3087], ["In", 0.0, 0.0, 0.2646], ["In", 0.25, 0.25, 0.2646], ["In", 0.0, 0.5, 0.2646], ["In", 0.25, 0.75, 0.2646], ["In", 0.5, 0.0, 0.2646], ["In", 0.75, 0.25, 0.2646], ["In", 0.5, 0.5, 0.2646], ["In", 0.75, 0.75, 0.2646], ["As", 0.125, 0.375, 0.2205], ["As", 0.375, 0.125, 0.2205], ["As", 0.125, 0.875, 0.2205], ["As", 0.375, 0.625, 0.2205], ["As", 0.625, 0.375, 0.2205], ["As", 0.875, 0.125, 0.2205], ["As", 0.625, 0.875, 0.2205], ["As", 0.875, 0.625, 0.2205], ["In", 0.0, 0.25, 0.1764], ["In", 0.25, 0.0, 0.1764], ["In", 0.0, 0.75, 0.1764], ["In", 0.25, 0.5, 0.1764], ["In", 0.5, 0.25, 0.1764], ["In", 0.75, 0.0, 0.1764], ["In", 0.5, 0.75, 0.1764], ["In", 0.75, 0.5, 0.1764], ["As", 0.125, 0.125, 0.1323], ["As", 0.375, 0.375, 0.1323], ["As", 0.125, 0.625, 0.1323], ["As", 0.375, 0.875, 0.1323], ["As", 0.625, 0.125, 0.1323], ["As", 0.875, 0.375, 0.1323], ["As", 0.625, 0.625, 0.1323], ["As", 0.875, 0.875, 0.1323], ["In", 0.0107, 0.9945, 0.0868], ["In", 0.2519, 0.2422, 0.0869], ["In", 0.9992, 0.5032, 0.089], ["In", 0.2475, 0.7498, 0.088], ["In", 0.5018, 0.9993, 0.0883], ["In", 0.7558, 0.2426, 0.0908], ["In", 0.4878, 0.51, 0.0908], ["In", 0.7447, 0.7572, 0.089], ["As", 0.1248, 0.3779, 0.045], ["As", 0.3856, 0.1204, 0.0416], ["As", 0.1385, 0.8725, 0.0381], ["As", 0.3573, 0.6152, 0.0437], ["As", 0.6105, 0.3653, 0.0577], ["As", 0.8783, 0.1197, 0.0462], ["As", 0.624, 0.8779, 0.0408], ["As", 0.8691, 0.6293, 0.0476], ["In", 0.9701, 0.2791, 0.0063], ["In", 0.3092, 0.9597, 0.9951], ["In", 0.9742, 0.7678, 0.0042], ["In", 0.2689, 0.4576, 0.9946], ["In", 0.512, 0.2669, 0.9994], ["In", 0.7504, 0.0114, 0.9983], ["In", 0.5045, 0.7249, 0.006], ["In", 0.7236, 0.4993, 0.0161], ["O", 0.7898, 0.7528, 0.9423], ["O", 0.0838, 0.136, 0.4582], ["O", 0.3564, 0.714, 0.8738], ["Ta", 0.2087, 0.7246, 0.8582], ["Ta", 0.0109, 0.4873, 0.5384], ["O", 0.5791, 0.2139, 0.7491], ["O", 0.3484, 0.4514, 0.6461], ["O", 0.8247, 0.5915, 0.7775], ["O", 0.0647, 0.1957, 0.6237], ["Ta", 0.527, 0.8249, 0.5066], ["O", 0.7056, 0.2121, 0.5661], ["O", 0.2537, 0.0333, 0.943], ["Zr", 0.2327, 0.9205, 0.5107], ["Ta", 0.6872, 0.328, 0.6009], ["O", 0.5622, 0.5099, 0.497], ["O", 0.6034, 0.594, 0.9893], ["O", 0.4734, 0.609, 0.8054], ["O", 0.2631, 0.8084, 0.6706], ["O", 0.6179, 0.2812, 0.6468], ["Ta", 0.4484, 0.7811, 0.9131], ["O", 0.2919, 0.1495, 0.588], ["O", 0.3255, 0.9987, 0.8176], ["Ta", 0.602, 0.705, 0.8004], ["O", 0.6648, 0.2379, 0.8285], ["O", 0.6714, 0.7871, 0.4952], ["Ta", 0.5456, 0.5561, 0.5467], ["O", 0.8174, 0.4011, 0.7474], ["O", 0.1596, 0.0162, 0.7432], ["Ta", 0.6511, 0.0988, 0.5287], ["Zr", 0.9199, 0.5291, 0.6432], ["Zr", 0.0013, 0.2733, 0.9024], ["O", 0.8941, 0.9009, 0.9801], ["O", 0.1157, 0.3466, 0.8658], ["O", 0.1773, 0.2898, 0.4943], ["O", 0.8225, 0.6488, 0.6209], ["O", 0.0717, 0.9304, 0.5021], ["O", 0.9914, 0.3398, 0.5422], ["Ta", 0.8486, 0.8973, 0.9249], ["O", 0.428, 0.1845, 0.956], ["O", 0.5924, 0.7652, 0.9033], ["Ta", 0.6162, 0.13, 0.7952], ["O", 0.2696, 0.1619, 0.7773], ["O", 0.5591, 0.9895, 0.4957], ["O", 0.1109, 0.1692, 0.9219], ["Ta", 0.532, 0.502, 0.9442], ["O", 0.2204, 0.6349, 0.627], ["O", 0.2378, 0.5502, 0.7033], ["O", 0.4144, 0.8401, 0.9648], ["Ta", 0.7413, 0.6778, 0.8982], ["O", 0.1567, 0.6415, 0.4436], ["Zr", 0.0998, 0.1688, 0.7585], ["O", 0.2994, 0.9359, 0.4571], ["O", 0.9188, 0.3043, 0.4694], ["O", 0.9265, 0.7153, 0.8272], ["O", 0.1835, 0.541, 0.9525], ["O", 0.1145, 0.617, 0.8787], ["Ta", 0.1725, 0.6685, 0.6771], ["Zr", 0.9107, 0.9402, 0.5287], ["O", 0.0291, 0.6276, 0.6679], ["O", 0.5231, 0.09, 0.5632], ["O", 0.4461, 0.6342, 0.9389], ["Ta", 0.0134, 0.2206, 0.5008], ["O", 0.983, 0.963, 0.9084], ["Zr", 0.1373, 0.0082, 0.8996], ["O", 0.9991, 0.674, 0.9553], ["O", 0.4606, 0.1436, 0.8346], ["Ta", 0.7418, 0.5374, 0.7349], ["O", 0.7227, 0.297, 0.904], ["Zr", 0.1226, 0.8571, 0.7619], ["O", 0.8129, 0.5693, 0.6913], ["O", 0.3102, 0.0808, 0.519], ["O", 0.8118, 0.402, 0.6142], ["Ta", 0.8773, 0.5631, 0.8283], ["O", 0.3968, 0.9627, 0.6197], ["Zr", 0.2679, 0.5037, 0.5955], ["Ta", 0.057, 0.5635, 0.9264], ["Ta", 0.3212, 0.4133, 0.6958], ["O", 0.0847, 0.4321, 0.6327], ["O", 0.6349, 0.3868, 0.9677], ["O", 0.936, 0.374, 0.6793], ["O", 0.4048, 0.5345, 0.5688], ["O", 0.5193, 0.4226, 0.8984], ["O", 0.1627, 0.5573, 0.5465], ["O", 0.2992, 0.8688, 0.7582], ["O", 0.9027, 0.2261, 0.95], ["O", 0.5007, 0.7049, 0.5393], ["O", 0.6814, 0.1806, 0.4856], ["Ta", 0.8337, 0.6504, 0.5673], ["O", 0.7509, 0.993, 0.5402], ["Ta", 0.5924, 0.2937, 0.7024], ["O", 0.5193, 0.3993, 0.8185], ["O", 0.1927, 0.096, 0.8567], ["O", 0.9722, 0.5632, 0.5857], ["O", 0.3212, 0.2394, 0.8866], ["O", 0.1149, 0.7554, 0.7213], ["O", 0.3581, 0.027, 0.702], ["O", 0.6864, 0.6518, 0.8417], ["Ta", 0.2886, 0.1966, 0.9365], ["O", 0.8778, 0.9016, 0.4703], ["O", 0.9611, 0.8804, 0.7787], ["O", 0.1701, 0.0191, 0.6447], ["O", 0.6259, 0.4345, 0.7163], ["Ta", 0.2108, 0.5995, 0.4936], ["O", 0.9209, 0.1063, 0.5111], ["O", 0.7218, 0.8157, 0.7928], ["O", 0.8316, 0.3781, 0.9928], ["O", 0.4366, 0.9209, 0.8852], ["O", 0.9099, 0.2177, 0.8581], ["O", 0.4591, 0.7949, 0.4614], ["O", 0.2058, 0.3119, 0.6908], ["O", 0.4311, 0.4232, 0.9785], ["O", 0.1103, 0.157, 0.5464], ["O", 0.1666, 0.7717, 0.8109], ["O", 0.7457, 0.9989, 0.9364], ["O", 0.1783, 0.845, 0.8882], ["Ta", 0.8756, 0.2832, 0.7212], ["O", 0.9236, 0.2234, 0.7694], ["O", 0.0207, 0.2075, 0.7067], ["O", 0.8729, 0.599, 0.8852], ["Ta", 0.0738, 0.3038, 0.6598], ["Zr", 0.6416, 0.3757, 0.8592], ["Ta", 0.3329, 0.0128, 0.7574], ["Ta", 0.4729, 0.9608, 0.8335], ["O", 0.1202, 0.3291, 0.778], ["O", 0.4021, 0.8978, 0.5381], ["Ta", 0.3121, 0.1776, 0.8337], ["O", 0.233, 0.3052, 0.9668], ["O", 0.6296, 0.6427, 0.7512], ["O", 0.8777, 0.7879, 0.5519], ["O", 0.3803, 0.4511, 0.7488], ["O", 0.8644, 0.9926, 0.8382], ["O", 0.0694, 0.5083, 0.4869], ["O", 0.759, 0.0948, 0.7817], ["O", 0.9899, 0.4253, 0.9267], ["Ta", 0.7511, 0.2819, 0.9558], ["O", 0.6179, 0.01, 0.8335], ["O", 0.7744, 0.4502, 0.8388], ["O", 0.2544, 0.5372, 0.8204], ["O", 0.8797, 0.554, 0.5229], ["O", 0.99, 0.9918, 0.5797], ["Ta", 0.8553, 0.8468, 0.816], ["O", 0.75, 0.2243, 0.7021], ["O", 0.2474, 0.7478, 0.5018], ["Ta", 0.8902, 0.1281, 0.815], ["O", 0.332, 0.5225, 0.4804], ["Ta", 0.3829, 0.0322, 0.5679], ["O", 0.2292, 0.3583, 0.5738], ["Ta", 0.1495, 0.4159, 0.8204], ["Ta", 0.3985, 0.4741, 0.8009], ["O", 0.6739, 0.1734, 0.9831], ["O", 0.6858, 0.62, 0.5598], ["Ta", 0.2961, 0.9514, 0.6596], ["O", 0.0116, 0.4955, 0.8194], ["Ta", 0.2714, 0.2468, 0.5388], ["O", 0.5977, 0.4289, 0.5781], ["O", 0.4407, 0.3071, 0.6962], ["O", 0.402, 0.2877, 0.5229], ["O", 0.0343, 0.0887, 0.8037], ["O", 0.5043, 0.8209, 0.8136], ["Ta", 0.1153, 0.0671, 0.5906], ["O", 0.4878, 0.0255, 0.7732], ["O", 0.8063, 0.826, 0.8754], ["O", 0.6704, 0.5558, 0.918], ["O", 0.3028, 0.3373, 0.8199], ["O", 0.2144, 0.9558, 0.5704]]}, "structure_after_r2scan": {"lattice_angstrom": [[12.219, 0.0, 0.0], [0.0, 12.219, 0.0], [0.0, 0.0, 34.635]], "sites_fractional": [["In", 0.0187, 0.9838, 0.442], ["In", 0.2238, 0.2344, 0.4347], ["In", 0.023, 0.523, 0.4316], ["In", 0.2791, 0.7664, 0.4318], ["In", 0.4703, 0.9872, 0.4451], ["In", 0.7831, 0.2486, 0.4421], ["In", 0.4817, 0.4953, 0.446], ["In", 0.7696, 0.8005, 0.4451], ["As", 0.1258, 0.3779, 0.3906], ["As", 0.3797, 0.1326, 0.3985], ["As", 0.1295, 0.8718, 0.3918], ["As", 0.3947, 0.6253, 0.3932], ["As", 0.6298, 0.3744, 0.405], ["As", 0.8831, 0.112, 0.3963], ["As", 0.623, 0.8912, 0.3982], ["As", 0.8652, 0.6384, 0.4018], ["In", 0.9947, 0.245, 0.3522], ["In", 0.2537, 0.0057, 0.3527], ["In", 0.996, 0.7477, 0.3527], ["In", 0.2575, 0.5066, 0.3517], ["In", 0.5088, 0.2576, 0.3545], ["In", 0.7507, 0.0038, 0.3522], ["In", 0.5136, 0.7596, 0.3521], ["In", 0.7467, 0.5009, 0.3559], ["As", 0.125, 0.125, 0.3087], ["As", 0.375, 0.375, 0.3087], ["As", 0.125, 0.625, 0.3087], ["As", 0.375, 0.875, 0.3087], ["As", 0.625, 0.125, 0.3087], ["As", 0.875, 0.375, 0.3087], ["As", 0.625, 0.625, 0.3087], ["As", 0.875, 0.875, 0.3087], ["In", 0.0, 0.0, 0.2646], ["In", 0.25, 0.25, 0.2646], ["In", 0.0, 0.5, 0.2646], ["In", 0.25, 0.75, 0.2646], ["In", 0.5, 0.0, 0.2646], ["In", 0.75, 0.25, 0.2646], ["In", 0.5, 0.5, 0.2646], ["In", 0.75, 0.75, 0.2646], ["As", 0.125, 0.375, 0.2205], ["As", 0.375, 0.125, 0.2205], ["As", 0.125, 0.875, 0.2205], ["As", 0.375, 0.625, 0.2205], ["As", 0.625, 0.375, 0.2205], ["As", 0.875, 0.125, 0.2205], ["As", 0.625, 0.875, 0.2205], ["As", 0.875, 0.625, 0.2205], ["In", 0.0, 0.25, 0.1764], ["In", 0.25, 0.0, 0.1764], ["In", 0.0, 0.75, 0.1764], ["In", 0.25, 0.5, 0.1764], ["In", 0.5, 0.25, 0.1764], ["In", 0.75, 0.0, 0.1764], ["In", 0.5, 0.75, 0.1764], ["In", 0.75, 0.5, 0.1764], ["As", 0.125, 0.125, 0.1323], ["As", 0.375, 0.375, 0.1323], ["As", 0.125, 0.625, 0.1323], ["As", 0.375, 0.875, 0.1323], ["As", 0.625, 0.125, 0.1323], ["As", 0.875, 0.375, 0.1323], ["As", 0.625, 0.625, 0.1323], ["As", 0.875, 0.875, 0.1323], ["In", 0.0113, 0.9944, 0.0864], ["In", 0.2501, 0.2431, 0.086], ["In", 0.9996, 0.5025, 0.0888], ["In", 0.2486, 0.7483, 0.0874], ["In", 0.5017, 0.9991, 0.0879], ["In", 0.7544, 0.2436, 0.0899], ["In", 0.4908, 0.5065, 0.0899], ["In", 0.7468, 0.7545, 0.0885], ["As", 0.1243, 0.3801, 0.0432], ["As", 0.3849, 0.1198, 0.0404], ["As", 0.1411, 0.8729, 0.0376], ["As", 0.3573, 0.6102, 0.0427], ["As", 0.609, 0.3622, 0.0544], ["As", 0.8807, 0.122, 0.0452], ["As", 0.6249, 0.8754, 0.0402], ["As", 0.868, 0.6247, 0.0458], ["In", 0.9681, 0.2826, 0.0043], ["In", 0.3142, 0.9548, 0.9939], ["In", 0.9795, 0.7634, 0.0044], ["In", 0.2724, 0.456, 0.9921], ["In", 0.5102, 0.2617, 0.9959], ["In", 0.7522, 0.01, 0.999], ["In", 0.5058, 0.7209, 0.006], ["In", 0.7227, 0.496, 0.0125], ["O", 0.7921, 0.7571, 0.944], ["O", 0.0933, 0.1358, 0.4546], ["O", 0.3582, 0.7151, 0.8704], ["Ta", 0.2125, 0.7155, 0.8525], ["Ta", 0.022, 0.4821, 0.5395], ["O", 0.5929, 0.1909, 0.7424], ["O", 0.3671, 0.4612, 0.6472], ["O", 0.8148, 0.5925, 0.7794], ["O", 0.082, 0.1915, 0.624], ["Ta", 0.5464, 0.8229, 0.5085], ["O", 0.7103, 0.2168, 0.566], ["O", 0.2536, 0.0262, 0.9421], ["Zr", 0.2437, 0.9145, 0.51], ["Ta", 0.6808, 0.3285, 0.6015], ["O", 0.5613, 0.5245, 0.4966], ["O", 0.5953, 0.5862, 0.9873], ["O", 0.4996, 0.593, 0.812], ["O", 0.2717, 0.8018, 0.6689], ["O", 0.611, 0.2744, 0.6463], ["Ta", 0.4514, 0.7728, 0.9113], ["O", 0.3042, 0.1471, 0.5848], ["O", 0.3278, 0.9584, 0.8136], ["Ta", 0.6154, 0.7021, 0.8017], ["O", 0.704, 0.2128, 0.8188], ["O", 0.6901, 0.782, 0.4965], ["Ta", 0.5501, 0.5598, 0.5473], ["O", 0.852, 0.4252, 0.7385], ["O", 0.1613, 0.0149, 0.7472], ["Ta", 0.661, 0.0996, 0.5288], ["Zr", 0.9, 0.5411, 0.6441], ["Zr", 0.0044, 0.2726, 0.9014], ["O", 0.9026, 0.9011, 0.9811], ["O", 0.1199, 0.3496, 0.8651], ["O", 0.1893, 0.2836, 0.4914], ["O", 0.8306, 0.6675, 0.6179], ["O", 0.0833, 0.9283, 0.5004], ["O", 1.0, 0.3343, 0.5406], ["Ta", 0.858, 0.9002, 0.927], ["O", 0.4277, 0.1734, 0.9532], ["O", 0.5977, 0.7607, 0.9017], ["Ta", 0.6353, 0.1019, 0.7875], ["O", 0.2755, 0.1562, 0.7806], ["O", 0.5743, 0.9853, 0.4956], ["O", 0.1166, 0.1657, 0.9179], ["Ta", 0.536, 0.4951, 0.9395], ["O", 0.2189, 0.6356, 0.6245], ["O", 0.2457, 0.5597, 0.703], ["O", 0.4163, 0.8296, 0.9628], ["Ta", 0.7465, 0.6794, 0.9004], ["O", 0.157, 0.6346, 0.4447], ["Zr", 0.105, 0.1709, 0.7617], ["O", 0.31, 0.9254, 0.4558], ["O", 0.9303, 0.3056, 0.4668], ["O", 0.9288, 0.7144, 0.8262], ["O", 0.1842, 0.5374, 0.95], ["O", 0.1188, 0.6127, 0.8766], ["Ta", 0.1731, 0.6674, 0.6746], ["Zr", 0.9223, 0.9408, 0.5272], ["O", 0.0332, 0.6058, 0.6665], ["O", 0.5321, 0.0861, 0.5625], ["O", 0.4471, 0.6233, 0.9321], ["Ta", 0.0258, 0.2207, 0.4982], ["O", 0.9916, 0.9622, 0.9085], ["Zr", 0.1447, 0.9999, 0.8974], ["O", 0.004, 0.6773, 0.9533], ["O", 0.4504, 0.1265, 0.8399], ["Ta", 0.7422, 0.5433, 0.7343], ["O", 0.7161, 0.2752, 0.9005], ["Zr", 0.1229, 0.8493, 0.7586], ["O", 0.7967, 0.5914, 0.6892], ["O", 0.3224, 0.0726, 0.517], ["O", 0.7958, 0.4118, 0.6181], ["Ta", 0.8753, 0.5659, 0.83], ["O", 0.407, 0.959, 0.6198], ["Zr", 0.2765, 0.4988, 0.5968], ["Ta", 0.0574, 0.5638, 0.9245], ["Ta", 0.3335, 0.4236, 0.6966], ["O", 0.1394, 0.417, 0.6271], ["O", 0.6338, 0.3774, 0.9629], ["O", 0.9576, 0.375, 0.6715], ["O", 0.4056, 0.5456, 0.566], ["O", 0.5387, 0.424, 0.8912], ["O", 0.1665, 0.5552, 0.5477], ["O", 0.2957, 0.86, 0.7495], ["O", 0.904, 0.2229, 0.9476], ["O", 0.5289, 0.714, 0.5471], ["O", 0.69, 0.1807, 0.4855], ["Ta", 0.8449, 0.6501, 0.564], ["O", 0.7645, 0.9975, 0.5402], ["Ta", 0.6022, 0.2899, 0.7019], ["O", 0.5255, 0.3709, 0.8133], ["O", 0.2054, 0.091, 0.8547], ["O", 0.9655, 0.5451, 0.5873], ["O", 0.3187, 0.2516, 0.8883], ["O", 0.1005, 0.7643, 0.7133], ["O", 0.3612, 0.0268, 0.7027], ["O", 0.7056, 0.653, 0.8432], ["Ta", 0.286, 0.1926, 0.9364], ["O", 0.8866, 0.9022, 0.4691], ["O", 0.971, 0.8846, 0.7823], ["O", 0.1834, 0.0119, 0.6424], ["O", 0.6393, 0.4278, 0.721], ["Ta", 0.2175, 0.5909, 0.4939], ["O", 0.9344, 0.1051, 0.5072], ["O", 0.7329, 0.8153, 0.793], ["O", 0.8279, 0.3746, 0.9885], ["O", 0.4402, 0.9156, 0.8848], ["O", 0.9099, 0.2285, 0.8571], ["O", 0.4767, 0.786, 0.4648], ["O", 0.2224, 0.3196, 0.6928], ["O", 0.4296, 0.4158, 0.9711], ["O", 0.123, 0.1562, 0.5441], ["O", 0.1704, 0.7511, 0.8035], ["O", 0.7555, 0.0033, 0.9365], ["O", 0.1756, 0.8416, 0.8793], ["Ta", 0.8936, 0.2933, 0.7177], ["O", 0.9107, 0.2264, 0.767], ["O", 0.0385, 0.2167, 0.7084], ["O", 0.8802, 0.5973, 0.8864], ["Ta", 0.0954, 0.3061, 0.6579], ["Zr", 0.6511, 0.3518, 0.8535], ["Ta", 0.3309, 0.0034, 0.7577], ["Ta", 0.4719, 0.9554, 0.8334], ["O", 0.1254, 0.3316, 0.78], ["O", 0.4127, 0.8933, 0.5373], ["Ta", 0.3137, 0.1876, 0.8364], ["O", 0.234, 0.2957, 0.9694], ["O", 0.6274, 0.6462, 0.7507], ["O", 0.8888, 0.7876, 0.5482], ["O", 0.3877, 0.4641, 0.7508], ["O", 0.8621, 0.0031, 0.8386], ["O", 0.083, 0.4924, 0.4874], ["O", 0.7701, 0.0581, 0.773], ["O", 0.9932, 0.4237, 0.9262], ["Ta", 0.7493, 0.2713, 0.9528], ["O", 0.621, 0.0048, 0.8308], ["O", 0.7737, 0.4447, 0.8383], ["O", 0.2639, 0.5408, 0.8213], ["O", 0.9028, 0.5619, 0.5197], ["O", 0.0025, 0.9942, 0.5779], ["Ta", 0.8611, 0.8523, 0.8183], ["O", 0.7662, 0.2418, 0.698], ["O", 0.2552, 0.7407, 0.5002], ["Ta", 0.8785, 0.1389, 0.8144], ["O", 0.3338, 0.5107, 0.4783], ["Ta", 0.3933, 0.0243, 0.568], ["O", 0.2614, 0.3597, 0.5665], ["Ta", 0.1506, 0.4245, 0.8211], ["Ta", 0.4107, 0.4685, 0.8029], ["O", 0.673, 0.168, 0.9821], ["O", 0.704, 0.6011, 0.5574], ["Ta", 0.3066, 0.9458, 0.6599], ["O", 0.0096, 0.4979, 0.8185], ["Ta", 0.2897, 0.2404, 0.5337], ["O", 0.5887, 0.4258, 0.5781], ["O", 0.4518, 0.3188, 0.6997], ["O", 0.4162, 0.2761, 0.5126], ["O", 0.0285, 0.1057, 0.8059], ["O", 0.516, 0.8136, 0.8132], ["Ta", 0.1287, 0.0684, 0.5888], ["O", 0.49, 0.0208, 0.7729], ["O", 0.8197, 0.827, 0.8766], ["O", 0.6801, 0.5581, 0.9209], ["O", 0.3078, 0.3441, 0.8204], ["O", 0.2258, 0.9531, 0.569]]}, "definitions": "The barrier for holes is the channel's valence edge less the insulator's, and that for electrons is the insulator's conduction edge less the channel's. By our own rule, the glass's valence edge passes over one filled level for every 20 anions, which in oxides usually puts it 0.2 to 0.7 eV under the highest, and with nitrogen can put it further. Its conduction edge passes over up to as many empty levels that are spread over fewer than ten atoms.", "run_times": ["r²SCAN and HSE06 on the channel's crystal in our DFT code (8 atoms): 52 s on 16 vCPUs (AMD EPYC).", "melt, quench and vibrations of the glass with PET-MAD, 6 runs (102 atoms): 1,715 to 2,335 s each on 4 vCPUs (AMD EPYC).", "r²SCAN relaxation of the glass in our DFT code, 6 runs (102 atoms): 155 to 706 s each on 16 vCPUs (AMD EPYC, Intel Xeon).", "levels of the glass in our DFT code, once with HSE06 and twice with dielectric-dependent PBE0, 6 runs (102 atoms): 249 to 494 s each on 16 vCPUs (AMD EPYC, Intel Xeon).", "melt and quench of the insulator on the channel with PET-MAD, 10 runs (253 atoms): 790 to 1,786 s each on 16 vCPUs (AMD EPYC, Intel Xeon).", "r²SCAN relaxation of the stack in our DFT code, 10 runs (253 atoms): 319 to 765 s each on 16 vCPUs (AMD EPYC, Intel Xeon)."]}